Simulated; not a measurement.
{"formula": "Bi2MgTe4", "space_group": "R-3m", "property": "electronic permittivity and Born charges", "method": {"name": "HSE06 perturbation theory, with the ions held, on the structure from r²SCAN+rVV10", "program": "dft", "known_error": "In our tests of HSE06 on 19 crystals without moments, the electronic permittivity was typically 2% from the measured one, and at worst 35% too low."}, "notes": ["The indices and the reflectance, at normal incidence, hold well below the gap and above the vibrations, and the polarisability is by Clausius and Mossotti's relation. A single permittivity is a mean over directions, and the single index and the reflectance follow from the mean electronic permittivity. The principal indices are listed lowest first, and the birefringence is their spread.", "Tensors have x along a and y in the plane of a and b, and a Born tensor is that of the atom at its site's listed position, with a row for each direction of the field. An element's sites are numbered in the structure's order.", "The structure's stability wasn't tested in HSE06.", "The remaining notes are on the crystal's structure and ground state.", "The ground state's two gaps alone don't show whether spin–orbit coupling has inverted the bands.", "Without spin–orbit coupling, the gap in r²SCAN+rVV10 of a compound of Pb, Bi or Po can be far wider than the real one, as it is in PbTe and Bi₂Te₃.", "With spin–orbit coupling a gap in r²SCAN+rVV10 is usually too narrow, unless the bands are inverted, so it needn't be nearer the real one than the gap without."], "caution": "Some of these results are doubtful; see the notes after them.", "structure": {"cell": {"a": 4.337, "c": 42.497}, "sites": [["Bi", "6c", 0, 0, 0.2455], ["Mg", "3a", 0, 0, 0], ["Te", "6c", 0, 0, 0.1282], ["Te", "6c", 0, 0, 0.3714]], "relaxed_in": "r²SCAN+rVV10", "starting_structure": "a calculated one from the Alexandria database"}, "values": {"electronic_permittivity": 14.1, "refractive_index": 3.75, "principal_refractive_indices": [3.303, 3.953, 3.953], "birefringence": 0.65, "reflectance_below_the_gap": 0.335, "electronic_polarisability_Å3_per_formula_unit": 44.8, "electronic_permittivity_tensor": [[15.6, 0, 0], [0, 15.6, 0], [0, 0, 10.9]], "born_charges_e": [{"site": "Bi", "mean": 4.69, "tensor": [[5.96, 0, 0], [0, 5.96, 0], [0, 0, 2.15]]}, {"site": "Mg", "mean": 3.56, "tensor": [[3.73, 0, 0], [0, 3.73, 0], [0, 0, 3.21]]}, {"site": "Te1", "mean": -2.52, "tensor": [[-3.42, 0, 0], [0, -3.42, 0], [0, 0, -0.73]]}, {"site": "Te2", "mean": -3.94, "tensor": [[-4.4, 0, 0], [0, -4.4, 0], [0, 0, -3.02]]}]}, "ground_state": {"method": "r²SCAN+rVV10", "program": "dft", "energy_above_hull_meV_per_atom": 12, "magnetic_order": "none"}, "notes_on_the_results": {"notes": ["Those differ slightly, which adds to the error of any difference between the runs, and can by itself fail a check.", "The field's first k-mesh was too coarse, so HSE06's response is from a finer one.", "Where the gap without exact exchange is narrow or closed, as it is here, HSE06's electronic permittivity can be far off. In our test on PbS, as HSE06 relaxed it, it was 24% too low.", "Spin–orbit coupling more than halves the gap in r²SCAN+rVV10, so these values, which leave it out, may be far off."]}, "run_times": {"this_property": ["HSE06 single point (7 atoms, 49 k-points): 13 s on 16 vCPUs (Intel Xeon).", "HSE06 DFPT permittivity and Born charges with their ground state (7 atoms, 49 k-points): 17 min on 32 vCPUs (Intel Xeon).", "r²SCAN DFPT permittivity and Born charges with their ground state (7 atoms, 49 k-points): 5.4 min on 4 vCPUs (Intel Xeon).", "r²SCAN DFPT permittivity and Born charges with their ground state (7 atoms, 98 k-points, 392-point k-mesh for the density and further k-points of its own for the field's response): 53 s on 16 vCPUs (Intel Xeon).", "HSE06 DFPT permittivity and Born charges with their ground state (7 atoms, 128 k-points, further k-points of its own for the field's response): 6.0 min on 32 vCPUs (Intel Xeon).", "Together these used 13 vCPU-hours."]}}